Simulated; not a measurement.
{"formula": "BaLa2NiO5", "space_group": "Immm", "property": "refractive index and optical absorption", "method": {"name": "r²SCAN+U by independent particles, moved to HSE06's gap, without excitons, local fields, phonons or spin–orbit coupling", "program": "dft", "known_error": "We have no test on magnets, and in our tests on 54 other crystals with direct gaps over 1.2 eV, it missed the refractive index measured below the gap by 3% on average."}, "notes": ["In a magnet one shift for all transitions is crude, and those within an ion's own shell, which colour many such crystals, are missing. r²SCAN+U misplaces the f levels of La, so the transitions from or to them are unreliable.", "The onsets share the error of HSE06's gap. In our tests on 44 magnetic insulators of 3d metals, HSE06 missed the measured gap, mostly an edge of absorption, by 0.7 eV on average, and was usually too wide.", "The remaining notes are on the crystal's structure and ground state.", "In our tests on oxides of divalent Mn or Ni, the gap in r²SCAN with a U was mostly too narrow, by up to 1.8 eV.", "r²SCAN+U can choose the wrong magnetic order, or give one to a crystal that really has none."], "structure": {"cell": {"a": 3.888, "b": 6.038, "c": 11.851}, "sites": [["Ba", "2a", 0, 0, 0], ["La", "4j", 0.5, 0, 0.2979], ["Ni", "2c", 0.5, 0.5, 0], ["O", "2d", 0.5, 0, 0.5], ["O", "8l", 0, 0.2422, 0.3584]], "relaxed_in": "r²SCAN+U (U = 2.4 eV on Ni)", "starting_structure": "a calculated one from the Open Quantum Materials Database"}, "values": {"refractive_index_at_long_wavelengths": 2.06, "electronic_permittivity": 4.25, "refractive_index_at_589_nm": 2.11, "refractive_index_at_589_nm_by_polarisation": {"along a": 2.11, "along b": 2.08, "along c": 2.14}, "birefringence_at_long_wavelengths": 0.05, "birefringence_at_589_nm": 0.055, "abbe_number": 31, "onset_of_direct_absorption_at_1_per_μm_eV": 4.46, "onset_above_band_gap_eV": 0.94, "onset_of_direct_absorption_at_10_per_μm_eV": 4.97, "direct_absorption_at_589_nm_per_μm": 0, "efficiency_of_an_ideal_solar_cell_0.5_μm_thick_by_direct_absorption_percent": 0.0}, "ground_state": {"method": "r²SCAN+U", "program": "dft", "energy_above_hull_meV_per_atom": 0, "magnetic_order": "antiferromagnetic"}, "notes_on_the_results": {"notes": ["Every transition is moved up by 0.95 eV, which makes the least direct gap 3.67 eV, as in HSE06. The band gap in HSE06 is 3.52 eV, and without phonons nothing is absorbed between the two.", "The transition across r²SCAN+U's least direct gap is forbidden or nearly so: its Kane energy 2|p|²/m is under 0.01 eV. No transition at that point up to 3.0 eV higher has a mean Kane energy of 1 eV.", "Direct absorption that is under 1 per μm, but can still matter in a thick piece, begins at the least direct gap of 3.67 eV.", "Some polarisation reaches 1 per μm at 4.27 eV, and at 4.48 eV all of them do, a spread of 0.20 eV. By axis, it is first reached at 4.27 eV along a, 4.47 eV along b and 4.47 eV along c.", "Up to 11 eV, the mean ε₂, smoothed, has peaks of 2.4 at 5.2 eV, 5.3 at 7.2 eV, 5.6 at 8.9 eV and 5.0 at 9.9 eV."]}, "run_times": {"this_property": ["HSE06 single point with band energies (18 atoms, 3×3×3 k-mesh, bands at 6 k-points, spin-polarised): 44 s on 16 vCPUs (AMD EPYC).", "r²SCAN+U single point with independent-particle optics, 2 runs (18 atoms, 160 k-points, spin-polarised): 35 s (1 k-point for the optics, 98 empty bands) and 26 min (126 empty bands) on 16 vCPUs (AMD EPYC).", "Together these used 7.4 vCPU-hours."]}}